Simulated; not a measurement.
{"formula": "CsTmS2", "space_group": "R-3m", "property": "Bader charges", "method": {"name": "r²SCAN+rVV10, with Bader's analysis of the density", "program": "our DFT code", "known_error": "In our tests on ten compounds of lanthanides with 4f in the core, our DFT code's charge on the lanthanide was 0.03 to 0.08 e higher than VASP's, and no other element's differed by more."}, "notes": ["A Bader charge is not an oxidation state: in a salt it's usually smaller, and in an alloy it also counts how the atoms share the space.", "Our own script averages the atoms' charges, and gives any maximum of the density on a bond between two like atoms of a non-metal or metalloid to those atoms.", "The remaining notes are on the crystal's structure and ground state.", "Tm is calculated as trivalent, with its 4f electrons held in the core, so their moment and levels are left out. Its PAW file is pslibrary's, regenerated with an added f projector that was set by agreement with VASP.", "Tm's empty 4f level may really lie below the conduction band, and narrow the gap.", "The gap in r²SCAN+rVV10 is usually too narrow, unless a real 4f level lies inside it."], "structure": {"cell": {"a": 3.995, "c": 23.999}, "sites": [["Cs", "3a", 0, 0, 0], ["Tm", "3b", 0, 0, 0.5], ["S", "6c", 0, 0, 0.2269]], "relaxed_in": "r²SCAN+rVV10", "starting_structure": "a calculated one from the Materials Project"}, "values": {"mean_charges_e": {"Cs": 0.78, "Tm": 1.99, "S": -1.39}, "mean_basin_volumes_Å3": {"Cs": 34.0, "Tm": 14.6, "S": 31.0}}, "ground_state": {"method": "r²SCAN+rVV10", "program": "our DFT code", "energy_above_hull_meV_per_atom": 0, "magnetic_order_without_4f_moments": "none"}, "run_times": {"this_property": ["Our DFT code, r²SCAN+rVV10 single point with Bader charges (4 atoms, 392 k-points): 10 s on 4 vCPUs (AMD EPYC)."]}}